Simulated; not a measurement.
{"formula": "Fe8Ni", "space_group": "I4/mmm", "property": "magnetic ground state among collinear orders", "method": {"name": "r²SCAN", "program": "dft", "known_error": "On metals of V to Ni other than oxides and halides in our tests, it told rightly whether a magnet has a net moment or is an antiferromagnet in 82 of 96, made strong magnets' net moments 14% too large on average, and gave moments to 13 of 22 that have no magnetic order. Its competing phases and elements may have used one too. Put on one zero, their energies agreed within 0.13 meV per atom in nine of ten, but about one magnetic run in fifty ended in another state."}, "notes": ["The moments are spins alone, and a site's is that within a sphere whose radius is about 0.4 of its atom's shortest bond.", "A label such as Fe1 counts that element's sites, in the structure's order.", "Moments that are too large can reverse the polarisation's sign, as they do in iron.", "In our tests r²SCAN made most magnetic metals' net moments too large, a few by over half. A weak moment can be several times too large, and even a large one may not be real."], "caution": "Some of these results are doubtful; see the notes after them.", "structure": {"cell": {"a": 8.57, "c": 2.848}, "sites": [["Fe", "8h", 0.3334, 0.3334, 0], ["Fe", "8i", 0.3332, 0, 0], ["Ni", "2a", 0, 0, 0]], "relaxed_in": "r²SCAN", "starting_structure": "a calculated one from the Alexandria database"}, "values": {"magnetic_order": "ferromagnetic", "kind_of_order_is_decided_in_this_method": true, "net_moment_μB_per_formula_unit": 22.3, "magnetisation_T": 2.48, "site_moments_μB": {"Fe1": 2.89, "Fe2": 2.72, "Ni": 1.06}, "spin_polarisation_at_fermi_level_percent": -38, "list_of_orders": [{"order": "parallel spins", "energy_meV_per_magnetic_atom": 0}, {"order": "spins opposed in none of the Fe1–Fe2 pairs at 2.47 Å, none of the Fe1–Ni pairs at 2.47 Å and all of the Fe1–Fe1 pairs at 2.47 Å", "energy_meV_per_magnetic_atom": 249}, {"order": "spins opposed in half of the Fe1–Fe2 pairs at 2.47 Å and half of the Fe1–Fe1 pairs at 2.47 Å (0.1 μB on Ni)", "energy_meV_per_magnetic_atom": 275}, {"order": "spins opposed in all of the Fe1–Fe2 pairs at 2.47 Å, none of the Fe1–Ni pairs at 2.47 Å and none of the Fe1–Fe1 pairs at 2.47 Å (0.8 μB on Ni)", "energy_meV_per_magnetic_atom": 321}]}, "ground_state": {"method": "r²SCAN", "program": "dft", "energy_above_hull_meV_per_atom": 0}, "notes_on_the_results": {"notes": ["By their coarse meshes of k-points, the list's energies can be several meV off.", "The polarisation is averaged over about 0.1 eV, and is negative since it favours the minority spin.", "This is the lowest state found from 12 collinear starts. The list's distances and energies, per Fe or Ni atom, are from rougher runs with fewer k-points, on the structure relaxed from parallel spins. With the two compared states relaxed and with the full k-points, the best other state lies 240 meV per Fe or Ni atom higher. The list leaves out further states, from +294 up."]}}